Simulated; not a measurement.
{"formula": "CsRbBe2As2", "space_group": "Cm", "property": "effective masses", "method": {"name": "r²SCAN+rVV10 without spin–orbit coupling or phonons, as the bare bands' conductivity masses, averaged over each edge's carriers at 300 K", "program": "The DFT code and BoltzTraP2 26.3.1", "known_error": "In our tests against HSE06 with spin–orbit coupling, r²SCAN's mean masses were 8% off for the electrons of 12 semiconductors and 13% off for the holes of nine, which were mostly too light."}, "notes": ["A carrier's mass is the harmonic mean over directions.", "The distance to the next band is the least at one k-point, among the states within 0.1 eV of the edge.", "Values are capped at 50 mₑ. A heavier mass is only rough, and the interpolation's noise can make it far too light.", "Coordinates of k are in the reciprocal axes of the conventional cell.", "The remaining notes are on the crystal's structure and ground state.", "The gap in r²SCAN+rVV10 is typically 20 to 30% too narrow, by our tests."], "structure": {"cell": {"a": 13.736, "b": 3.85, "c": 6.463, "beta": 106.12}, "sites": [["Cs", "2a", 0, 0, 0], ["Rb", "2a", 0.1801, 0, 0.6195], ["Be", "2a", 0.3067, 0, 0.2298], ["Be", "2a", 0.8741, 0, 0.3879], ["As", "2a", 0.4491, 0, 0.5029], ["As", "2a", 0.7323, 0, 0.1129]], "relaxed_in": "r²SCAN+rVV10", "starting_structure": "a calculated one from the Open Quantum Materials Database"}, "values": {"electron_mass_mₑ": 0.79, "electron_masses_by_direction_mₑ": {"along b": 0.45, "at 10° from [101]": 0.8, "at 21° from c": 3.1}, "electron_density_of_states_mass_mₑ": 3.4, "effective_density_of_conduction_states_at_300_K_per_cm3": 1.6e+20, "conduction_bottom_at": "near k = (0.3, 0.49, 0.16)", "distance_to_the_next_conduction_band_eV": 0.13, "hole_mass_mₑ": 0.44, "hole_masses_by_direction_mₑ": {"along b": 0.15, "at 7° from the normal to the ab plane": 20, "at 7° from a": "over 50"}, "hole_density_of_states_mass_mₑ": 3.8, "effective_density_of_valence_states_at_300_K_per_cm3": 1.9e+20, "valence_top_at": "Γ", "distance_to_the_next_valence_band_eV": 0.35}, "ground_state": {"method": "r²SCAN+rVV10", "program": "dft", "energy_above_hull_meV_per_atom": 6, "magnetic_order": "none"}, "notes_on_the_results": {"notes": ["The conduction band comes within 0.02 eV of its bottom at Γ too.", "Holes, whose edge lies at Γ: 0.15 mₑ along b, 20.2 at 7° from the normal to the ab plane and 89 at 7° from a, with a harmonic mean of 0.44. Their density-of-states mass, with all bands and valleys, is 3.79 mₑ. At the edge's own wavevector, the next band lies 0.44 eV lower. Among the states within 0.1 eV of the edge, that vertical distance falls to about 0.35 eV."]}, "run_times": {"this_property": ["r²SCAN+rVV10 single point with band energies, 2 runs (6 atoms, 72 k-points): 11 s (bands at 2 k-points) and 23 s (bands at 104 k-points) on 4 vCPUs (Intel Xeon).", "r²SCAN+rVV10 single point with band energies, 4 runs (6 atoms, 72 k-points): from 11 s (bands at 320 k-points) to 18 s (bands at 265 k-points) on 16 vCPUs (Intel Xeon), summing to 54 s.", "BoltzTraP2, band interpolation and Boltzmann transport (6 atoms, 4 bands, 617 irreducible k-points): 8 s on 4 vCPUs (AMD EPYC).", "Together these used 17 vCPU-minutes."]}}